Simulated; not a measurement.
{"material": "amorphous Hf₃₉Al₃₂Zr₂₉ oxide", "nominal_atomic_percent": {"Al": 11.27, "Hf": 13.73, "O": 64.79, "Zr": 10.21}, "how_its_cells_were_made": "The learned potential PET-MAD-S 1.6 cooled 6 melts of about 99 atoms (starting temperature 4200 to 4500 K) at 93 to 99 K/ps, with its pressure corrected to DFT's, to 45% of their starting temperature, and then to 300 K in a few ps. VASP, in r²SCAN+rVV10 without spin, then relaxed each glass's atoms and volume at 0 K. Springs kept the hot anions from pairing. So fast a quench leaves more disorder than a real glass has, and the composition may really crystallise or unmix.", "cell": "Number 5 of 6. One cell's values scatter about the glass's.", "atoms_in_the_cell": {"Al": 12, "Hf": 13, "O": 64, "Zr": 10}, "structure": {"method": "A learned potential's quench, last relaxed in r²SCAN+rVV10 by our DFT code.", "cubic_cell_side_angstrom": 10.588, "positions_angstrom": {"Al": [[0.81, 0.35, 7.94], [9.6, 10.3, 5.72], [10.37, 5.3, 2.16], [4.6, 9.76, 3.85], [6.94, 8.22, 9.21], [4.4, 6.68, 3.26], [10.38, 5.94, 9.92], [2.19, 7.41, 1.88], [1.94, 8.61, 9.83], [9.2, 5.51, 6.8], [6.42, 5.19, 6.26], [7.36, 5.44, 3.63]], "Hf": [[6.76, 1.22, 5.74], [2.42, 1.52, 5.0], [9.61, 7.41, 4.42], [4.88, 9.17, 0.58], [1.79, 4.9, 4.97], [8.49, 7.93, 1.35], [4.19, 6.61, 7.89], [7.32, 0.89, 2.55], [9.72, 2.77, 3.57], [5.05, 1.97, 0.62], [5.35, 5.86, 0.35], [9.63, 8.05, 8.13], [2.44, 0.58, 1.37]], "O": [[5.27, 2.59, 9.34], [1.03, 1.34, 6.49], [1.64, 0.59, 3.22], [6.47, 7.82, 0.7], [3.59, 8.45, 7.06], [10.34, 9.73, 7.28], [0.35, 5.84, 3.83], [8.01, 7.05, 3.09], [5.83, 6.84, 9.06], [0.45, 9.04, 4.81], [0.29, 1.7, 8.89], [9.48, 6.14, 0.84], [3.52, 1.04, 7.18], [3.68, 8.32, 9.61], [6.16, 0.01, 4.02], [6.23, 2.47, 7.12], [2.48, 6.35, 6.24], [9.32, 6.04, 8.53], [8.57, 2.52, 9.89], [6.32, 2.66, 2.06], [7.69, 8.24, 7.56], [0.69, 7.45, 9.4], [5.73, 10.06, 6.55], [3.99, 9.85, 2.24], [4.96, 4.78, 7.29], [8.61, 8.4, 9.91], [0.11, 3.61, 1.79], [0.49, 4.32, 9.66], [1.97, 2.36, 0.45], [1.93, 8.91, 0.97], [10.58, 4.42, 6.44], [9.18, 1.63, 2.01], [8.48, 9.01, 5.04], [8.42, 9.79, 2.13], [3.23, 10.09, 4.93], [7.77, 2.13, 4.22], [8.09, 6.1, 5.35], [2.51, 3.45, 6.27], [6.76, 4.67, 10.35], [8.81, 4.53, 3.14], [10.15, 7.07, 6.39], [0.41, 0.35, 0.86], [6.23, 4.44, 4.67], [4.26, 4.1, 1.07], [3.8, 1.92, 2.25], [3.99, 7.17, 1.54], [1.45, 5.89, 1.26], [3.87, 0.34, 10.42], [5.87, 9.61, 9.29], [2.62, 7.51, 3.62], [1.97, 9.97, 8.74], [4.33, 2.34, 4.87], [6.15, 0.28, 1.03], [9.9, 0.74, 4.31], [10.32, 8.14, 2.49], [5.8, 5.63, 2.57], [3.5, 5.09, 3.8], [5.17, 8.08, 4.14], [8.39, 0.7, 6.53], [3.63, 5.68, 9.68], [2.72, 3.44, 8.77], [7.74, 4.53, 7.26], [5.7, 6.83, 6.38], [1.11, 3.03, 4.22]], "Zr": [[4.17, 10.03, 8.2], [7.17, 3.42, 8.9], [10.33, 2.25, 0.28], [2.26, 8.31, 5.42], [6.63, 8.48, 5.77], [2.43, 4.3, 0.1], [0.99, 3.23, 7.75], [4.23, 2.9, 7.45], [4.86, 3.57, 3.27], [10.44, 10.19, 2.72]]}}, "density": {"method": "The volume that VASP's r²SCAN+rVV10 gave after the learned potential's quench.", "known_error": "It was 4% from the measured density (root mean square) in 45 oxide glasses and dense films.", "g_per_cm3": 6.41}, "thermal_conductivity": {"method": "Calculated by the harmonic theory of Allen and Feldman, in r²SCAN+rVV10 without spin, by our plane-wave PAW DFT code. That relaxed the cell's atoms again at its volume, to 0.003 eV/Å, and found its force constants by perturbation theory, at 500 eV and Γ. They were interpolated to 4×4×4 wavevectors, with the long-ranged forces of the Born charges. A mode's diffusivity sums its couplings to the others by the heat flux, and we gave that sum's delta function a Gaussian's standard deviation of 1.3 meV, which is four spacings of the lower half of the modes. The modes have Bose–Einstein statistics, and the structure is frozen at every temperature. Anharmonicity, the long free paths of sound waves, any electrons' heat and a film's interfaces are left out.", "known_error": "It usually reads low, and it failed its check on films. For about 55 bulk oxide glasses at room temperature, it gave a median 0.8 of the measured value, and 0.65 to 1.1 for eight in ten. About a quarter of those were measured as diffusivities, which we multiplied by our own heat capacities. For 19 oxide and nitride films the median was 0.8 too, but that range was 0.5 to 1.6, and it predicted the changes between one laboratory's films no better than assuming none. In–Zn and In–Ga–Zn oxides read 0.45 to 0.75, and no oxide of Hf or Zr could be checked. Other temperatures are nearly unchecked, and the cold values can be much lower still, as Si₃N₄'s was at 100 K.", "at_300_k_w_per_m_k": 0.927, "along_x_y_and_z_at_300_k_w_per_m_k": [0.935, 0.902, 0.945], "by_temperature_w_per_m_k": {"100 K": 0.412, "150 K": 0.598, "200 K": 0.742, "250 K": 0.849, "300 K": 0.927, "400 K": 1.03, "500 K": 1.09, "600 K": 1.12}}, "dielectric_response": {"method": "Perturbation theory in r²SCAN+rVV10 by our DFT code, on a shifted 2×2×2 mesh, with the ions' part from the harmonic modes at Γ. One soft mode can dominate that part in a cell.", "known_error": "These weren't themselves checked against measurements. In 356 oxide cells both constants were a median 2% above those of a method in VASP, whose static constant erred by about 25% against measured oxides. That one was 1.6 to 1.8 times too high for five of nine films with much La or Zr, and only 0.4 to 0.6 of the four highest measured constants, those of Nb₂O₅, SrTa₂O₆, LaLuO₃ and a bismuth borate.", "electronic_dielectric_constant": 3.98, "static_dielectric_constant": 16.6, "mean_born_charges_e": {"Al": 2.99, "Hf": 4.89, "O": -2.33, "Zr": 4.97}}, "run_times": ["r²SCAN+rVV10 relaxation, perturbation theory with a field and Allen–Feldman sums in our DFT code (99 atoms): 542 s on 16 vCPUs (AMD EPYC)."]}